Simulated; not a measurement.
{"formula": "ScNbIr2Bi2", "space_group": "Pmn2_1", "property": "band gap", "method": {"name": "HSE06, without phonons or spin–orbit coupling, but for the values that name the coupling", "program": "dft", "known_error": "In our tests on nine compounds of Pd, Pt or Ir without moments, none an oxide, fluoride or chloride, HSE06 missed the measured gap by 0.3 eV on average, either way."}, "notes": ["In our tests on eight semiconductors of Ru or Ir, HSE06's gaps were 0.3 eV wider than measured on average, and r²SCAN's were the nearer in six.", "The change that spin–orbit coupling makes to the gap is from HSE06 made self-consistent with it."], "structure": {"cell": {"a": 4.511, "b": 9.007, "c": 6.37}, "sites": [["Sc", "2a", 0, 0.1249, 0], ["Nb", "2a", 0, 0.6229, 0.023], ["Ir", "2a", 0, 0.3871, 0.2813], ["Ir", "2a", 0, 0.8603, 0.2437], ["Bi", "2a", 0, 0.1185, 0.4969], ["Bi", "2a", 0, 0.6327, 0.5292]], "relaxed_in": "r²SCAN", "starting_structure": "a calculated one from the Open Quantum Materials Database"}, "values": {"band_gap_eV": 0.83, "gap_type": "direct", "valence_top_at": "Γ", "conduction_bottom_at": "Γ", "least_direct_gap_eV": 0.83, "band_gap_with_spin_orbit_eV": 0.79, "least_direct_gap_with_spin_orbit_eV": 0.79}, "ground_state": {"method": "r²SCAN", "program": "dft", "energy_above_hull_meV_per_atom": 24, "band_gap_eV": 0.51, "band_gap_with_spin_orbit_eV": 0.48, "magnetic_order": "none"}, "notes_on_the_results": {"notes": ["The coupling changes the ground state's gap by at most a third, and on average narrows its direct gaps by under a third of the least one, so the bands are taken not to be inverted by it."]}, "run_times": {"this_property": ["HSE06 single point with band energies, 3 runs (12 atoms): from 20 s (16 k-points, bands at 4 k-points) to 43 s (72 k-points, bands at 4 k-points) on 16 vCPUs (AMD EPYC), summing to 92 s.", "HSE06+SOC single point (12 atoms, 45 k-points): 2.9 min on 16 vCPUs (AMD EPYC).", "Together these used 70 vCPU-minutes."]}}